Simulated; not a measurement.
{"formula": "LaMnNi2", "space_group": "R-3m", "property": "altermagnetism and spin splitting", "method": {"name": "r²SCAN", "program": "dft", "known_error": "Its classing of a given order agreed with a second analysis for all 137 antiferromagnets in our tests, so it is as sure as the calculated order and structure."}, "notes": ["The remaining notes are on the crystal's structure and ground state.", "r²SCAN can give a metal moments that are too large, or that the real one lacks, and can choose the wrong order."], "caution": "The crystal's structure or ground state is in some doubt; see the notes after the results.", "structure": {"cell": {"a": 4.192, "c": 14.534}, "sites": [["La", "3a", 0, 0, 0], ["Mn", "3b", 0, 0, 0.5], ["Ni", "6c", 0, 0, 0.1957]], "relaxed_in": "r²SCAN", "starting_structure": "a calculated one from the Alexandria database"}, "values": {"is_altermagnet": false, "largest_spin_moment_within_a_sphere_μB": 3.62}, "ground_state": {"method": "r²SCAN", "program": "dft", "energy_above_hull_meV_per_atom": 28, "magnetic_order": "antiferromagnetic"}, "notes_on_the_results": {"notes": ["In the calculated order, spins are opposed in 2/3 of the Mn–Mn pairs at 4.19 Å and in 1/3 at 5.42 Å. The real crystal's pattern can be another.", "It isn't an altermagnet, since a translation takes one spin's atoms to the other's, which makes the two spins' bands the same at every k-point. None of the orders that were searched is one.", "The remaining notes are on the crystal's structure and ground state.", "In its magnetic order, a distortion strains the crystal by up to 0.8% and shifts atoms by up to 0.02 Å, which is averaged out in the structure that is given."]}}